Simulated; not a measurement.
{"formula": "Cs2ScU3O12", "space_group": "R-3m", "property": "optical response and colour of a metal", "method": {"name": "r²SCAN", "program": "dft", "known_error": "In our tests on 21 metals, its reflectance near 633 nm missed the measured one by 4 percentage points in the median, but by 19 to 28 in copper, TiN and AuAl₂, and in an earlier test by 38 in VN."}, "notes": ["The spectrum is that of independent particles, without local fields or spin–orbit coupling. The free electrons' damping isn't calculated, but taken as 0.1 eV. The transitions between bands are smeared by 0.1 eV, and their lifetimes, which would smooth peaks and dips, are left out.", "A reflectance is a flat surface's at normal incidence, and the colour is that of its mirror reflection in daylight. They and ε are means over polarisations. The film is free-standing and has that mean ε, and the sunlight is AM1.5G. The sphere is far smaller than the wavelength, and a value for a range is a mean over photon energy.", "The lowest plasmon is taken as the first energy at which ε₁ rises through zero with an ε₂ under 2, or under 5 if that zero is sharp. The strongest peak of energy loss can lie far higher."], "caution": "The crystal's structure or ground state is in some doubt; see the notes after the results.", "structure": {"cell": {"a": 7.982, "c": 18.169}, "sites": [["Cs", "6c", 0, 0, 0.3746], ["Sc", "3a", 0, 0, 0], ["U", "9d", 0.5, 0, 0.5], ["O", "18h", 0.1257, 0.8743, 0.9358], ["O", "18h", 0.1267, 0.8733, 0.1903]], "relaxed_in": "r²SCAN", "starting_structure": "a calculated one from the Alexandria database"}, "values": {"unscreened_plasma_energy_of_free_electrons_eV": 1.11, "least_unscreened_plasma_energy_over_polarisations_eV": 0.86, "polarisation_of_plasmon_and_onset": "along c", "lowest_plasmon_eV": 0.9, "interband_onset_eV": null, "width_of_clear_window_above_plasmon_eV": 2.32, "reflectance_percent": {"450 nm": 17, "550 nm": 13, "633 nm": 12, "650 nm": 12}, "permittivity_at_633_nm": {"ε1": 4.0, "ε2": 0.79}, "interband_ε2": {"0.5 eV": 1.9, "0.75 eV": 1.0, "1 eV": 0.44, "1.25 eV": 0.3, "1.5 eV": 0.41, "2 eV": 0.63, "3 eV": 1.1, "5 eV": 2.4}, "colour_CIELAB": {"L*": 43, "a*": 1, "b*": -9, "C*": 9}, "sunlight_absorbed_by_an_opaque_piece_percent": 86, "daylight_through_a_10_nm_film_percent": 92, "width_of_hyperbolic_range_eV": 0.09, "absorption_of_a_small_sphere_in_water_um2_per_um3": {"400 to 700 nm": 2.0, "700 to 1350 nm": 1.4}, "mean_interband_ε2_from_800_to_2500_nm": 0.67}, "ground_state": {"method": "r²SCAN", "program": "dft", "energy_above_hull_meV_per_atom": 51, "magnetic_order": "none"}, "notes_on_the_results": {"notes": ["The free electrons' plasma energy is 1.11 eV (0.9 across c and 1.5 along c). The plasmon is given for light polarised along c, where the crystal conducts best. With the transitions between bands, the lowest plasmon lies at 0.90 eV, where that polarisation's ε₁ rises through zero and ε₂, with the free electrons' part, is 0.77. By axis, the lowest plasmons are: 0.45 eV across c and 0.90 eV along c.", "Up to 8 eV, the mean ε₂ of the transitions between bands has local peaks of 0.94 at 1.8 eV, 4.0 at 3.4 eV and 3.8 at 5.9 eV. For light polarised along c, the ε₂ of the transitions between bands is already over 1 at 0.3 eV, the lowest energy that is looked at, so no onset is given. But it falls under 1 higher up. Counting only energies below 5 eV, it stays there longest from 0.82 eV, and that stretch ends at 3.22 eV. It stays under 1 from the plasmon up to 3.22 eV, which is a clear window of 2.32 eV.", "Between 0.5 and 5 eV, a small sphere of it in water absorbs with its most prominent peak at 3.56 eV, where its cross-section for each volume is 21 μm² per μm³ and ε is 2.8 + 3.9i for the polarisation that absorbs most. The sphere's plasmon needs ε₁ near −3.5 and a small ε₂.", "From 0.56 eV to 0.65 eV the crystal is hyperbolic: ε₁ is negative for one polarisation and positive for another, and in both larger in size than ε₂. The loss matters least at 0.57 eV, where ε is 1.5 + 1.3i across c and −4.6 + 3.8i along c. Its lower end is set by the positive ε₁, and just beyond it ε is 1.3 + 1.4i across c. Its upper end is set by the negative ε₁, and just beyond it ε is −2.7 + 2.8i along c.", "Correlation, which makes the electrons of a narrow f band heavier, is left out, so the real plasma energies are probably lower. r²SCAN misplaces the f levels of uranium, so the transitions from or to them are unreliable.", "The remaining notes are on the crystal's structure and ground state.", "The ground state's Fermi level lies about 0.2 eV below a gap of about 2.0 eV, with 1 hole between them for every 18 atoms.", "By the formula's charges, its anions' p bands have holes, which r²SCAN tends to spread too far. A real crystal would probably trap those, on single anions or between two, and so have a gap."]}, "run_times": {"this_property": ["r²SCAN single point with independent-particle optics (18 atoms, 6×6×6 k-mesh, 210 bands, k·p interpolation between the k-points): 4.3 min on 4 vCPUs (Intel Xeon)."]}}